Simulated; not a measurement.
{"formula": "HfSe", "space_group": "P6_3/mmc", "property": "band gap", "method": {"name": "HSE06, without phonons or spin–orbit coupling", "program": "dft", "known_error": "In our tests HSE06 closed several narrow gaps, of up to 0.3 eV, and an optical one of 0.75 eV. A zero can also be false where the real crystal has a lower symmetry."}, "notes": ["The calculation keeps the crystal's symmetry, so it could miss a gap that needs orbitals or charges to order, or atoms to pair."], "structure": {"cell": {"a": 3.45, "c": 7.449}, "sites": [["Hf", "2a", 0, 0, 0], ["Se", "2c", "1/3", "2/3", 0.25]], "relaxed_in": "r²SCAN", "starting_structure": "a calculated one from the Open Quantum Materials Database"}, "values": {"band_gap_eV": 0.0}, "ground_state": {"method": "r²SCAN", "program": "dft", "energy_above_hull_meV_per_atom": 135, "band_gap_eV": 0.0, "band_gap_with_spin_orbit_eV": 0.0, "magnetic_order": "none"}, "notes_on_the_results": {"notes": ["The remaining notes are on the crystal's structure and ground state.", "The crystal lies 135 meV per atom above another structure of this formula, one built by analogy with a form of ZrSe, in space group P-6m2."]}, "run_times": {"this_property": ["HSE06 single point with band energies (4 atoms, 256 k-points, bands at 7 k-points): 23 s on 16 vCPUs (AMD EPYC)."]}}